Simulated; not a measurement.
{"formula": "K2NaH3", "space_group": "P-3m1", "property": "refractive index and optical absorption", "method": {"name": "r²SCAN by independent particles, moved to HSE06's gap, without excitons, local fields, phonons or spin–orbit coupling", "program": "dft", "known_error": "In our tests on 54 crystals with direct gaps over 1.2 eV, it missed the refractive index measured below the gap by 3% on average, while Abbe numbers were about a quarter too high, and absorption near the edge was often only half the measured."}, "notes": ["Coordinates of k are in the reciprocal axes of the conventional cell.", "The remaining notes are on the crystal's structure and ground state.", "The gap in r²SCAN is typically 20 to 30% too narrow, by our tests."], "values": {"refractive_index_at_long_wavelengths": 1.61, "electronic_permittivity": 2.59, "refractive_index_at_589_nm": 1.66, "refractive_index_at_589_nm_by_polarisation": {"across c": 1.66, "along c": 1.65}, "birefringence_at_long_wavelengths": 0.005, "birefringence_at_589_nm": 0.007, "abbe_number": 18, "onset_of_direct_absorption_at_1_per_μm_eV": 4.59, "onset_above_band_gap_eV": 0.12, "onset_of_direct_absorption_at_10_per_μm_eV": 4.69, "direct_absorption_at_589_nm_per_μm": 0, "efficiency_of_an_ideal_solar_cell_0.5_μm_thick_by_direct_absorption_percent": 0.0}, "structure": {"cell": {"a": 3.788, "c": 9.41}, "sites": [["K", "2d", "1/3", "2/3", 0.3217], ["Na", "1a", 0, 0, 0], ["H", "1b", 0, 0, 0.5], ["H", "2d", "1/3", "2/3", 0.8582]], "relaxed_in": "r²SCAN", "starting_structure": "a calculated one from the Open Quantum Materials Database"}, "ground_state": {"method": "r²SCAN", "program": "dft", "energy_above_hull_meV_per_atom": 31, "magnetic_order": "none"}, "notes_on_the_results": {"notes": ["Every transition is moved up by 0.59 eV, which makes the least direct gap 4.59 eV, as in HSE06. The band gap in HSE06 is 4.47 eV, and without phonons nothing is absorbed between the two.", "The transition across r²SCAN's least direct gap, at a point near k = (0.49, 0, 0.39), is allowed: its Kane energy 2|p|²/m is 1.40 eV, as a mean over polarisations (1.9 across c and 0.35 along c). Another strong transition lies only 0.14 eV higher, and isn't counted.", "The polarisations' onsets lie close together: their spread, from where one reaches 1 per μm to where all do, is 0.02 eV.", "Up to 12 eV, the mean ε₂, smoothed by 0.1 eV, has peaks of 4.2 at 6.7 eV, 1.5 at 10.0 eV and 1.0 at 11.2 eV.", "The onsets share the error of HSE06's gap. In our tests on crystals other than halides to which it gave 4 to 6 eV, HSE06 missed 14 measured band gaps by 0.4 eV on average, nearly always too narrow, and 28 edges of absorption by as much, either way."]}, "run_times": {"this_property": ["HSE06 single point with band energies (6 atoms, 50 k-points, bands at 5 k-points): 9 s on 16 vCPUs (Intel Xeon).", "r²SCAN single point with independent-particle optics (6 atoms, 144 k-points, 39 bands, k·p interpolation between the k-points): 25 s on 4 vCPUs (Intel Xeon).", "r²SCAN single point with independent-particle optics (6 atoms, 144 k-points, 1 k-point for the optics, 13 empty bands): 8 s on 4 vCPUs (Intel Xeon).", "Together these used 4.6 vCPU-minutes."]}}